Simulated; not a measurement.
{"formula": "KLiCeO3", "space_group": "P2_1/m", "property": "refractive index and optical absorption", "method": {"name": "r²SCAN by independent particles, moved to HSE06's gap, without excitons, local fields, phonons or spin–orbit coupling", "program": "dft", "known_error": "In our tests on 54 crystals with direct gaps over 1.2 eV, it missed the refractive index measured below the gap by 3% on average, while Abbe numbers were about a quarter too high, and absorption near the edge was often only half the measured."}, "notes": ["r²SCAN misplaces the f levels of Ce, so the transitions from or to them are unreliable.", "The onsets share the error of HSE06's gap. In our three tests on gaps that end in an empty f level, HSE06 without spin–orbit coupling lay 0 to 1.1 eV above the measured optical gap.", "Coordinates of k are in the reciprocal axes of the conventional cell.", "The remaining notes are on the crystal's structure and ground state.", "The gap in r²SCAN is typically 20 to 30% too narrow, by our tests."], "caution": "Some of these results are doubtful; see the notes after them.", "structure": {"cell": {"a": 7.43, "b": 3.558, "c": 7.563, "beta": 104.06}, "sites": [["K", "2e", 0.2405, 0.25, 0.1948], ["Li", "2e", 0.5923, 0.25, 0.0723], ["Ce", "2e", 0.1699, 0.25, 0.6733], ["O", "2e", 0.4529, 0.25, 0.8279], ["O", "2e", 0.8535, 0.25, 0.5329], ["O", "2e", 0.8578, 0.25, 0.1536]], "relaxed_in": "r²SCAN", "starting_structure": "a calculated one from the Alexandria database"}, "values": {"refractive_index_at_long_wavelengths": 1.82, "electronic_permittivity": 3.32, "refractive_index_at_589_nm": 1.87, "refractive_index_at_589_nm_by_polarisation": {"at 34° from c": 1.73, "along b": 1.93, "at 48° from a": 1.94}, "birefringence_at_long_wavelengths": 0.19, "birefringence_at_589_nm": 0.212, "abbe_number": 26, "onset_of_direct_absorption_at_1_per_μm_eV": 4.39, "onset_above_band_gap_eV": 0.14, "onset_of_direct_absorption_at_10_per_μm_eV": 4.57, "direct_absorption_at_589_nm_per_μm": 0, "efficiency_of_an_ideal_solar_cell_0.5_μm_thick_by_direct_absorption_percent": 0.0}, "ground_state": {"method": "r²SCAN", "program": "dft", "energy_above_hull_meV_per_atom": 38, "magnetic_order": "none"}, "notes_on_the_results": {"notes": ["Every transition is moved up by 1.68 eV, which makes the least direct gap 4.29 eV, as in HSE06. The band gap in HSE06 is 4.24 eV, and without phonons nothing is absorbed between the two.", "The transition across r²SCAN's least direct gap, at the zone-boundary point k = (0.5, 0, 0), is forbidden or nearly so: its Kane energy 2|p|²/m is under 0.01 eV. No transition at that point up to 3.0 eV higher has a mean Kane energy of 1 eV.", "Some polarisation reaches 1 per μm at 4.35 eV, and at 4.49 eV all of them do, a spread of 0.14 eV. The first polarisation lies at 42° from c and the last at 33° from a, 85° apart.", "Up to 11 eV, the mean ε₂, smoothed by 0.1 eV, has peaks of 2.9 at 5.2 eV, 3.1 at 6.3 eV and 2.0 at 7.7 eV.", "Spin–orbit coupling, which is left out, narrows the band gap by 0.08 eV, and may move the onsets by as much."]}, "run_times": {"this_property": ["HSE06 single point with band energies (12 atoms, 48 k-points, bands at 8 k-points): 2.0 min on 16 vCPUs (Intel Xeon).", "r²SCAN single point with independent-particle optics (12 atoms, 80 k-points, 107 bands, k·p interpolation between the k-points): 27 s on 4 vCPUs (AMD EPYC).", "r²SCAN single point with independent-particle optics (12 atoms, 80 k-points, 1 k-point for the optics, 45 empty bands): 26 s on 4 vCPUs (Intel Xeon).", "Together these used 35 vCPU-minutes."]}}